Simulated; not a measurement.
{"property": "capture of carriers at a defect's level", "host": "α-quartz SiO₂", "formula": "SiO2", "space_group": "P3_221", "defect": "As on a site of Si next to B on a site of Si", "symbol": "As_Si–B_Si", "level": "(-1/-2)", "series": ["Capture at the levels of As_Si–B_Si in α-quartz SiO₂", "Capture at the (-1/-2) level of As_Si in α-quartz SiO₂, alone and with a neighbouring defect", "Capture at the (-1/-2) level of B_Si in α-quartz SiO₂, alone and with a neighbouring defect"], "method": "Every value is calculated by DFT, and not measured, in our plane-wave PAW DFT code. Each is under its method's name: the screened hybrid HSE06; DD-r²SCAN, which is r²SCAN with a share of 1/ε∞ = 0.417 of unscreened exact exchange; the middle-range hybrid HISS; or plain r²SCAN, whose gap is too narrow. The cell has 144 sites, on r²SCAN's lattice, with one mean-value k-point and smooth cutoffs centred on 510 eV (HSE06 and HISS) and 540 eV (DD-r²SCAN and r²SCAN). Each charge's start came from a search of many sites, shapes and spins in r²SCAN and HSE06, on an earlier build. HSE06 relaxed those starts. To find two states that a downhill path joins, one charge's structure is then given the other charge and relaxed. Each method relaxed both states at those spins, and followed each along the line through the minima, with closed shells kept unpolarised. Lower electronic states were searched for at both minima's structures, and not at the other points. The points take a looser SCF tolerance than the default, which moved a test's energy by under 0.2 meV. Where the carrier leaves its orbital on the defect, the difference of the two curves is extended as a straight line. Levels have Kumagai and Oba's correction (Phys. Rev. B 89, 195205), and count from that method's own band edges. The ions beyond the cell are added, as a second vibration that a point charge displaces, to the relaxation energies, Huang–Rhys factors, light, barriers and cross-sections. Cross-sections follow Alkauskas, Yan and Van de Walle (Phys. Rev. B 90, 075202), on each method's anharmonic curves. All take HSE06's electron–phonon coupling with the bands within 26 meV of the edge, uncorrected for the cell's charge, and a point charge's Sommerfeld factor at HSE06's harmonic mean mass. That analysis is by our own code. There is no spin–orbit coupling, dispersion term, vibrational entropy or narrowing of the gap by vibrations.", "lab_check": {"result": "This kind missed most of the marks that were set before it was compared with measurements. Only its levels passed. The figures are HSE06's, mostly for Si, Ge and GaN, and no gate oxide or silicon nitride was checked.", "levels": "Passed in HSE06 and DD-r²SCAN, and missed in the other two. 55 of 57 were found, and missed by 0.13 eV on average (10% of the gap), and by up to 0.67. DD-r²SCAN's missed by 0.13, HISS's by 0.18 and r²SCAN's by 0.28. Differences within a host missed by 0.14 eV, which is 90% of their mean size, though those over 0.2 eV had the right sign in 93% of pairs. The only three in oxides (Ga₂O₃ and ZnO) were all about 0.4 eV too shallow (34 to 71% of their depth). HSE06's gaps of GaN and AlN are 8% too narrow, and the other hybrids' 5 to 16% too wide. Oxides' gaps may be further off.", "relaxation_energies": "Missed. 20 were too large by 0.17 eV on average (53% of the measured mean), as an offset and not a factor, and the other hybrids' were larger still. In GaN about 0.07 eV of that comes from how the measured ones are defined. Changes within a host were good to 28%, and those over 0.1 eV had the right sign in 96% of pairs. Ten phonon energies were 37% too low, largely as they leave out the ions beyond the cell.", "light": "Missed. All 16 energies were too low, by 0.45 eV on average (17%; DD-r²SCAN's missed by 12% and HISS's by 11%) and by up to 1.3 in ZnO, though changes over 0.2 eV within a host all had the right sign. Ten widths in GaN were within 11% on average, but their order was unreliable.", "cross_sections": "Missed badly. 30 of 44 got a value. The 16 that release under three times their relaxation energy were off by a median factor of 10, and by up to 10⁵. The other 14 were off by a median factor of about 6,000, and by up to 10¹⁰ or more, nearly all too low, as were all 7 at attractive centres.", "barriers": "Missed. The cross-sections' own had a value for only 11, which missed by 0.02 eV on average, or as much as their size. Of the 16 classical barriers on the curves, 8 were under 0.1 eV, and the rest were 0.12 to 2.3 eV. So a high barrier or a small cross-section here doesn't show that the real capture is slow."}, "known_error": "A random sample, of 69 levels of 25 defects, was repeated in HSE06 in a cell about twice as large, at one k-point. In gaps over 2 eV the levels moved by 0.3% of the gap on average, the relaxation energies by 1.5% of their mean and the barriers by 5% of theirs. In narrower gaps those were 1.3%, 7% and 27%, the last mostly in a few cases. Cross-sections typically moved under twofold, but at worst by over 10⁵ (in Ge). By the later, fuller set of those repeats, about one in nine distances between the minima, and one in seven Huang–Rhys factors, moved by 10% or more. Searching 26 crossings in all coordinates changed their barriers by about 20% of their mean, and lowered 5 by over 0.1 eV. In a small cell, VASP's HSE06 repeated 172 sums of the two relaxation energies to 0.3% of their mean in the wider gaps, and to 0.5% in the narrower. In one more it ended in another electronic state, and was 55% higher. A barrier that rests on an extended curve is rough. Searching 61 defects again, with three times the random moves, found a lower state at 7 of their 183 stable charges (4%).", "definitions": "Q is the mass-weighted distance along the straight line from the higher charge's minimum (x = 0) to the lower's (x = 1). A charge's relaxation energy is its energy at the other's structure above its own minimum. Its phonon energy is from the cell's curvature along Q about that minimum, and its Huang–Rhys factor counts the phonons in its relaxation. A barrier on the curves is the least classical energy at which the two states meet, with the carrier at its band's edge. Tunnelling or a crossing off the line can make a real activation energy far lower, and a repulsive centre's field adds to it. Marcus's is (released − λ)²/4λ, for the mean relaxation energy λ, where the two are within twofold. A capture is inverted if it releases more than the final charge's relaxation energy. Light's energies are vertical ones, between the level and that band's edge. They're given where they lie in the gap and both charges keep the carrier on the defect, and don't show that it glows. A width is at half height, for a Gaussian. It takes one vibration along the line for all those in the cell, and so is narrower than they would give wherever soft and stiff ones both take part. A cross-section is for direct capture by many phonons alone, into one final structure, and is the coefficient over √(3kT/m), with the density-of-states mass. It leaves out capture through excited or hydrogen-like states, other vibrations, Auger capture and light, so a real one can be far larger. The carrier is taken to be in its band, though many oxides trap holes by themselves. A host's atom between the sites, with an empty site beside it, has sometimes just swung aside by about 1 Å, with its bonds whole. A small v is a vacancy.", "notes_with_values_in_HSE06_unless_they_name_another_method": ["Some of these results are doubtful; see the notes after them."], "band_gap_eV": {"HSE06": 7.82, "DD-r²SCAN": 10.58, "HISS": 8.97, "r²SCAN": 6.61}, "level_above_valence_band_eV": {"HSE06": 5.22, "DD-r²SCAN": 7.14, "HISS": 5.98, "r²SCAN": 4.41}, "distance_between_the_minima_u½Å": {"HSE06": 4.95, "DD-r²SCAN": 5.12, "HISS": 5.07, "r²SCAN": 4.9}, "longest_move_of_an_atom_Å": {"HSE06": 0.64, "DD-r²SCAN": 0.65, "HISS": 0.65, "r²SCAN": 0.64}, "part_of_each_relaxation_energy_from_ions_beyond_the_cell_eV": 0.33, "states": [{"charge": -1, "net_spin_μB": 1, "structure_in_HSE06": "One As lies 0.42 Å from a 4-fold site of Si, with 4 O at 1.75 to 1.89 Å. One B lies on a 4-fold site of Si, with 4 O at 1.45 to 1.49 Å. Those two atoms are 2.90 Å apart.", "relaxation_energy_eV": {"HSE06": 2.16, "DD-r²SCAN": 2.52, "HISS": 2.42, "r²SCAN": 2.02}, "phonon_energy_meV": {"HSE06": 31, "DD-r²SCAN": 32, "HISS": 32, "r²SCAN": 30}, "Huang_Rhys_factor": {"HSE06": 63.0, "DD-r²SCAN": 71.0, "HISS": 68.0, "r²SCAN": 59.0}}, {"charge": -2, "net_spin_μB": 0, "structure_in_HSE06": "One As lies 0.61 Å from a 4-fold site of Si, with 4 O at 1.78 to 2.10 Å. One B lies 0.53 Å from a 4-fold site of Si, with 4 O at 1.45 to 1.50 Å and 1 Si at 2.33 Å. One O lies between the sites, with 1 B at 1.48 Å, 1 Si at 1.84 Å, 1 As at 2.10 Å and 1 O at 2.19 Å. A 2-fold site of O is empty, 1.05 Å from the As, 2.07 Å from the B and 1.31 Å from the O.", "relaxation_energy_eV": {"HSE06": 1.9, "DD-r²SCAN": 2.03, "HISS": 2.05, "r²SCAN": 1.74}, "phonon_energy_meV": {"HSE06": 43, "DD-r²SCAN": 44, "HISS": 44, "r²SCAN": 42}, "Huang_Rhys_factor": {"HSE06": 39.0, "DD-r²SCAN": 42.0, "HISS": 41.0, "r²SCAN": 37.0}}], "electron_capture": {"reaction": "As_Si–B_Si(-1) + e⁻ → As_Si–B_Si(-2)", "centre": "repulsive", "energy_released_eV": {"HSE06": 2.6, "DD-r²SCAN": 3.44, "HISS": 2.99, "r²SCAN": 2.2}, "barrier_on_the_curves_eV": {"r²SCAN": 0.06}, "Marcus's_barrier_eV": {"HSE06": 0.04, "DD-r²SCAN": 0.15, "HISS": 0.06, "r²SCAN": 0.01}, "emitted_light_eV": {"HSE06": 0.71, "DD-r²SCAN": 1.41, "HISS": 0.94, "r²SCAN": 0.46}, "its_width_at_0_K_eV": {"DD-r²SCAN": 0.62, "HISS": 0.62}, "absorbed_light_that_frees_the_carrier_eV": {"HSE06": 4.77, "DD-r²SCAN": 5.96, "HISS": 5.41, "r²SCAN": 4.22}, "doubts_on_the_cross_section": "With the coupling at As_Si–B_Si(-1) instead, HSE06 gives 5.9e-21 cm². A point charge overstates the repulsion of so heavy or weakly screened a carrier.", "direct_multiphonon_cross_section_at_300_K_cm²": {"HSE06": 2e-19, "DD-r²SCAN": 5.8e-22, "HISS": 4.4e-20, "r²SCAN": 8.1e-19}, "its_range_among_the_hybrids_in_decades": 2.5, "in_HSE06": {"coupling_eV_per_u½Å": 0.049, "coupling_taken_at": "As_Si–B_Si(-2)", "Sommerfeld_factor_at_300_K": 3.5e-05, "coefficient_at_300_K_cm³_per_s": 3.3e-12, "cross_section_cm²": {"150 K": 6.1e-21, "450 K": 1.2e-18}, "its_activation_energy_near_300_K_eV": 0.12}}, "hole_capture": {"reaction": "As_Si–B_Si(-2) + h⁺ → As_Si–B_Si(-1)", "centre": "attractive", "energy_released_eV": {"HSE06": 5.22, "DD-r²SCAN": 7.14, "HISS": 5.98, "r²SCAN": 4.41}, "barrier_rests_on_an_extended_curve_in": "DD-r²SCAN and r²SCAN", "barrier_on_the_curves_eV": {"HSE06": "not found, as too few points count", "DD-r²SCAN": "over 2.5", "HISS": "not found, as too few points count"}, "Marcus's_barrier_eV": {"HSE06": 1.25, "DD-r²SCAN": "over 2.5", "HISS": 1.58, "r²SCAN": 0.85}, "emitted_light_eV": {"HSE06": 3.05, "DD-r²SCAN": 4.62, "HISS": 3.57, "r²SCAN": 2.39}, "its_width_at_0_K_eV": {"HSE06": 0.6, "DD-r²SCAN": 0.63, "HISS": 0.62, "r²SCAN": 0.57}, "absorbed_light_that_frees_the_carrier_eV": {"HSE06": 7.12, "DD-r²SCAN": 9.17, "HISS": 8.03, "r²SCAN": 6.15}, "doubts_on_the_cross_section": "An attractive centre often captures much faster through its hydrogen-like states.", "direct_multiphonon_cross_section_at_300_K_cm²": {"DD-r²SCAN": "under 1e-24", "r²SCAN": 3.5e-22}, "in_HSE06": {"coupling_eV_per_u½Å": 0.019, "coupling_taken_at": "As_Si–B_Si(-1)", "Sommerfeld_factor_at_300_K": 130.0}}, "agreement_between_methods": {"the_level_lies": {"in the gap's upper half": "HSE06, DD-r²SCAN, HISS and r²SCAN"}, "the_lower_barrier_on_the_curves_is": {"the electron's": "DD-r²SCAN and r²SCAN"}, "the_electron's_capture_is": {"inverted": "HSE06, DD-r²SCAN, HISS and r²SCAN"}, "the_hole's_capture_is": {"inverted": "HSE06, DD-r²SCAN, HISS and r²SCAN"}, "range_of_λ_among_the_hybrids_as_percent_of_its_mean": 11}, "atoms_in_HSE06": {"orbital_that_takes_the_carrier": "By Löwdin's projections at x = 0.5 and one k-point, which can make like atoms differ, it has 36% on As1 (mostly s), 27% on O4 (mostly p), 18% on O7 (mostly p) and 6% on O2 (mostly p), and 0% on the half of the atoms that is furthest from the defect.", "bonds_and_near_distances_that_change_most_Å_from_-1_to_-2": ["Si1–O4 2.799 → 1.836", "O4–O7 3.60 → 4.07", "Si1–B1 2.754 → 2.332", "As1–O4 1.763 → 2.097", "Si1–O8 1.622 → 1.733", "O7–As1 1.893 → 1.977", "Si1–O2 1.595 → 1.666"], "columns": "atom | place at x = 0, in Å from the defect's middle | move to x = 1, in Å | moments at x = 0 and 1, in μB | Bader charges likewise", "nearest_atoms": ["As1 | 1.12 -0.06 -0.92 | -0.12 -0.06 0.15 | 0.37 0.00 | 2.35 1.97", "B1 | -1.12 0.06 0.92 | -0.16 0.13 0.16 | 0.01 0.00 | 2.45 2.43", "O1 | -1.55 -1.25 1.38 | 0.01 0.03 0.04 | 0.00 0.00 | -1.66 -1.66", "O2 | -1.25 1.09 1.95 | -0.40 0.06 0.15 | 0.03 0.00 | -1.63 -1.63", "O3 | -1.88 0.42 -0.30 | -0.06 0.03 0.05 | 0.00 0.00 | -1.65 -1.65", "O4 | 0.35 0.04 0.66 | -0.19 0.49 0.37 | 0.26 0.00 | -1.30 -1.55", "O5 | 0.81 1.52 -1.59 | -0.04 -0.04 0.07 | 0.04 0.00 | -1.46 -1.49", "O6 | 2.75 0.32 -0.38 | -0.08 0.02 0.12 | 0.03 0.00 | -1.47 -1.49", "O7 | 1.68 -0.78 -2.58 | -0.02 -0.02 0.07 | 0.21 0.00 | -1.44 -1.54", "Si1 | -0.14 2.09 2.50 | -0.02 -0.23 -0.24 | 0.00 0.00 | 3.34 3.34", "O8 | -0.92 3.32 3.22 | 0.10 -0.11 -0.10 | 0.00 0.00 | -1.68 -1.67"]}, "curves_in_HSE06": {"columns": "x | Q in u½Å | the cell's energy in eV above its own minimum, of As_Si–B_Si(-1) | of As_Si–B_Si(-2). Brackets mark a point that the curve leaves out, as one charge's electrons are changing their state there or before it, and a dash one that wasn't obtained.", "points": ["-0.91 | -4.51 | 2.578 | 6.089", "-0.67 | -3.32 | 1.397 | 4.568", "-0.45 | -2.21 | 0.611 | 3.331", "-0.23 | -1.16 | 0.162 | 2.365", "0.00 | 0.00 | 0.000 | 1.565", "0.17 | 0.83 | 0.072 | 1.147", "0.33 | 1.65 | 0.271 | 0.819", "0.50 | 2.48 | 0.565 | 0.545", "0.67 | 3.30 | 0.925 | 0.303", "0.83 | 4.12 | 1.337 | 0.099", "1.00 | 4.95 | 1.831 | 0.000", "1.21 | 6.01 | 2.825 | 0.340", "1.27 | 6.30 | 3.246 | 0.627", "1.37 | 6.80 | (4.209) | 1.467", "1.46 | 7.22 | – | 2.687"]}, "host_crystal": {"primitive_cell_Å": ["4.9192 0.0000 0.0000", "-2.4596 4.2602 0.0000", "0.0000 0.0000 5.4160"], "supercell_matrix": [[-2, 1, 0], [-2, -3, 0], [2, 1, 2]], "nearest_image_Å": 13, "means_over_directions_in_r²SCAN": {"optical_permittivity": 2.4, "static_permittivity": 4.5, "mean_longitudinal_optical_phonon_meV": 124}, "masses_of_one_band_and_valley_in_HSE06": {"electron": {"density_of_states": 0.49, "harmonic_mean": 0.49}, "hole": {"density_of_states": 4.2, "harmonic_mean": 3.0}}}, "notes_on_the_results": {"notes_with_values_in_HSE06_unless_they_name_another_method": ["As_Si–B_Si(-1) is never the lowest charge (a negative U), by at least 0.13 eV: 0 and -2 are equal at 5.35 eV from the valence band's edge.", "In the search for starts this pair at -2 lay above its separated parts at every Fermi level, so there it isn't bound, and would last only while they can't move.", "In HSE06, DD-r²SCAN, HISS and r²SCAN an atom moves by over 0.6 Å, so one straight vibration describes the change only roughly.", "A level that involves a strongly relaxed state can depend on the cell. "]}, "run_times": ["HSE06 relaxation and search for lower electronic states in our DFT code, 3 runs (144 atoms): 17 to 26 s each on one H100.", "HSE06 in our DFT code: both charges' relaxations, the points of both curves, and the searches for lower electronic states (144 atoms): 162 s on one H100.", "HSE06 relaxation of the perfect supercell, and band edges in the primitive cell, in our DFT code (144 atoms): 15 s on one H200.", "HSE06 electron–phonon couplings with the band edges in our DFT code (144 atoms): 104 s on one H100.", "DD-r²SCAN in our DFT code: both charges' relaxations, the points of both curves, and the searches for lower electronic states (144 atoms): 232 s on one H100.", "DD-r²SCAN relaxation of the perfect supercell, and band edges in the primitive cell, in our DFT code (144 atoms): 14 s on one H200.", "HISS in our DFT code: both charges' relaxations, the points of both curves, and the searches for lower electronic states (144 atoms): 186 s on one H100.", "HISS relaxation of the perfect supercell, and band edges in the primitive cell, in our DFT code (144 atoms): 24 s on one H200.", "r²SCAN in our DFT code: both charges' relaxations, the points of both curves, and the searches for lower electronic states (144 atoms): 707 s on 32 vCPUs (Intel Xeon Platinum 8488C).", "r²SCAN relaxation of the perfect supercell, and band edges in the primitive cell, in our DFT code (144 atoms): 10 s on 32 vCPUs (AMD EPYC)."]}